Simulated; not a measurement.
{"formula": "Fr2Cu3SnF12", "space_group": "R-3m", "property": "magnetic ground state among collinear orders", "method": {"name": "r²SCAN+U (U = 3 eV on Cu)", "program": "dft", "known_error": "It can choose the wrong order, or give one to a crystal that really has none, and on three antiferromagnets of divalent Cu in our tests, r²SCAN with a U made the strongest coupling 1.3 to 1.9 times the measured one."}, "notes": ["The moments are spins alone, and a site's is that within a sphere whose radius is about 0.4 of its atom's shortest bond.", "A label such as F1 counts that element's sites, in the structure's order.", "The values with spin–orbit coupling rest on a further run, with no atom moved and the spins started along c. All the others leave it out.", "Nearly all the compounds of Fr from which the hull is built are copies of like elements' compounds, so a missing competing phase is likelier than usual.", "In our tests on five chlorides and bromides, the gap in r²SCAN with a U was up to 1.5 eV too narrow. We have tested no fluoride, whose gap may be several eV too narrow."], "caution": "Some of these results are doubtful; see the notes after them.", "values": {"magnetic_order": "ferrimagnetic", "kind_of_order_is_decided_in_this_method": false, "net_moment_μB_per_formula_unit": 1.0, "magnetisation_T": 0.039, "site_moments_μB": {"Cu": [0.8, -0.79], "F1": [0.08, 0.0]}, "with_spin_orbit": {"sizes_of_spin_moments_μB": {"Cu": 0.8}, "net_spin_moment_μB_per_formula_unit": 1.0}, "without_it_on_the_same_k_points": {"sizes_of_spin_moments_μB": {"Cu": 0.8}, "net_spin_moment_μB_per_formula_unit": 1.0}, "list_of_orders": [{"order": "the ground state's order (spins opposed in 2/3 of the Cu–Cu pairs at 3.58 Å, 2/3 at 6.20 Å and 2/3 at 7.08 Å)", "energy_meV_per_magnetic_atom": -23}, {"order": "spins opposed in 2/3 of the Cu–Cu pairs at 3.58 Å, 2/3 at 6.20 Å and 1/3 at 7.08 Å", "energy_meV_per_magnetic_atom": -23}, {"order": "spins opposed in 2/3 of the Cu–Cu pairs at 3.58 Å, 1/3 at 6.20 Å and 1/3 at 7.08 Å", "energy_meV_per_magnetic_atom": -22}, {"order": "spins opposed in 1/3 of the Cu–Cu pairs at 3.58 Å, 2/3 at 6.20 Å and 2/3 at 7.08 Å", "energy_meV_per_magnetic_atom": -11.5}, {"order": "parallel spins", "energy_meV_per_magnetic_atom": 0}]}, "structure": {"cell": {"a": 7.164, "c": 20.341}, "sites": [["Fr", "6c", 0, 0, 0.3921], ["Cu", "9d", 0.5, 0, 0.5], ["Sn", "3a", 0, 0, 0], ["F", "18h", 0.1291, 0.8709, 0.1817], ["F", "18h", 0.1322, 0.8678, 0.9458]], "relaxed_in": "r²SCAN+U (U = 3 eV on Cu)", "starting_structure": "a guess, made by putting other elements into another crystal's structure, with its cell estimated from like compounds, by learned potentials and a fit to DFT's volumes"}, "ground_state": {"method": "r²SCAN+U", "program": "dft", "energy_above_hull_meV_per_atom": 0}, "notes_on_the_results": {"notes": ["By their coarse meshes of k-points, the list's energies can be several meV off.", "The magnetic order is undecided, since the lowest states are too close to rank with confidence. One of them has opposed spins and no net moment, and the values are for another. Spins are opposed in 2/3 of the Cu–Cu pairs at 3.58 Å. The pairs that F bridges at over 140° are Cu–F–Cu at 3.58 Å (140°), 2/3 opposed.", "This is the lowest state found from seven collinear starts. The list's distances and energies, per Cu, are from rougher runs with fewer k-points, on the structure relaxed from parallel spins. With the two compared states relaxed and with the full k-points, this state lies 23 meV per Cu below parallel spins. The gap depends on the order: in r²SCAN+U and on the same k-points, another state, with opposed spins and no net moment, has a gap that is 0.19 eV wider. The list leaves out further states, from 0.0 up.", "By our own fit to the orders' energies, the Cu–Cu pairs at 3.58 Å favour opposed spins, yet this order has 1/3 of them parallel. So a non-collinear order, which this search leaves out, may be lower.", "In its magnetic order, a distortion shifts atoms by up to 0.01 Å, which is averaged out in the structure that is given.", "The electrons with a U may settle in several states, and this is the lowest that a search found in this cell."]}}